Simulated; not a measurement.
{"formula": "La2YSb2", "space_group": "P4/mbm", "property": "relaxed structure and formation energy", "method": {"name": "r²SCAN+rVV10", "program": "dft", "known_error": "On compounds with a large volume per atom in our tests, it missed measured formation enthalpies by 0.06 eV per atom and volumes by 1.7% on average. Its competing phases and elements may have used any of our builds. Put on one zero, their energies agreed within 0.13 meV per atom in nine of ten, but about one magnetic run in fifty ended in another state."}, "notes": ["A learned potential took the relaxation's first steps, and DFT finished it. No distortion of lower symmetry was looked for, except any that an order of spins or orbitals brings, so the crystal may be unstable against one.", "The values with spin–orbit coupling rest on a further run, with no atom moved and the spins started along c. All the others leave it out.", "The hull is built from a list of measured and predicted phases of these elements, in the same method. Most of those were relaxed by a learned potential and then loosely by DFT, which in a few left the potential's cell as it was.", "In our tests the cohesive energies of 22 transition metals missed by 0.4 eV per atom on average, and a compound carries its elements' errors in proportion.", "The states at the Fermi level are averaged over about 0.1 eV.", "The formation energy is relative to double hcp La, hcp Y (ferromagnetic in r²SCAN+rVV10, unlike the real metal; the moments lower that metal by about 40 meV per Y atom) and rhombohedral Sb.", "Our list of phases has no other structure of this formula, so none was compared."], "caution": "Some of these results are doubtful; see the notes after them.", "structure": {"cell": {"a": 8.433, "c": 4.427}, "sites": [["La", "4g", 0.1511, 0.6511, 0], ["Y", "2b", 0, 0, 0.5], ["Sb", "4h", 0.346, 0.846, 0.5]], "relaxed_in": "r²SCAN+rVV10", "before_relaxation": {"source": "a calculated one from the Open Quantum Materials Database", "space_group": "P4/mbm", "cell": {"a": 8.449, "c": 4.429}, "sites": [["La", "4g", 0.1533, 0.6533, 0], ["Y", "2b", 0, 0, 0.5], ["Sb", "4h", 0.3486, 0.8486, 0.5]]}}, "values": {"formation_energy_eV_per_atom": -1.234, "energy_above_hull_meV_per_atom": 4, "cohesive_energy_eV_per_atom": 4.91, "band_gap_eV": 0.0, "states_at_fermi_level_per_eV_per_atom": 0.72, "unenhanced_sommerfeld_coefficient_mJ_per_K2_per_mol_of_atoms": 1.7, "density_g_per_cm3": 6.44, "volume_Å3_per_atom": 31.48, "magnetic_order": "ferromagnetic", "kind_of_order_is_decided_in_this_method": true, "net_moment_μB_per_formula_unit": 0.79, "formation_energy_with_spin_orbit_eV_per_atom": -1.237, "band_gap_with_spin_orbit_eV": 0.0, "states_at_fermi_level_with_spin_orbit_per_eV_per_atom": 0.73, "dimensions_of_bonding": 3, "is_polar": false, "nearest_neighbours_Å": {"Y–Sb": 3.19, "La–Sb": 3.21}, "neighbours": {"La": "6 Sb (2 at 3.21 and 4 at 3.39 Å), 1 La at 3.60 Å and 4 Y at 3.90 Å", "Y": "4 Sb at 3.19 Å and 8 La at 3.90 Å", "Sb": "2 Y at 3.19 Å and 6 La (2 at 3.21 and 4 at 3.39 Å)"}, "shortest_distances_of_other_pairs_Å": {"Sb–Sb": 3.67}, "lowest_mixture_of_other_formulas": [{"formula": "La4Sb3", "space_group": "I-43d", "share_of_atoms": 0.56, "formation_energy_eV_per_atom": -1.338, "structure_is_from": "the Materials Project"}, {"formula": "Y5Sb3", "space_group": "P6_3/mcm", "share_of_atoms": 0.32, "formation_energy_eV_per_atom": -1.117, "structure_is_from": "the Materials Project"}, {"formula": "La2Sb", "space_group": "I4/mmm", "share_of_atoms": 0.12, "formation_energy_eV_per_atom": -1.091, "structure_is_from": "the Materials Project"}], "energy_above_that_mixture_meV_per_atom": 4}, "notes_on_the_results": {"notes": ["The relaxed crystal is itself among the listed phases, one from OQMD.", "DFT often gives a metal weak moments that the real one lacks, so this one's may not be real."]}, "run_times": {"relaxation_and_ground_state": ["The learned potential PET-MAD, first guess at the structure, which DFT may not use (10 atoms): 12 s on 4 vCPUs (AMD EPYC).", "r²SCAN+rVV10 single point, 6 runs (10 atoms): from 12 s (108 k-points, light settings) to 25 s (108 k-points, spin-polarised, light settings) on 4 vCPUs (AMD EPYC), summing to 1.9 min.", "r²SCAN+rVV10 single point, 5 runs (spin-polarised): from 11 s (20 atoms, 54 k-points, light settings) to 25 s (20 atoms, 64 k-points, light settings) on 16 vCPUs (AMD EPYC), summing to 82 s.", "r²SCAN+rVV10 relaxation (10 atoms, 160 k-points, spin-polarised, 4 steps): 19 s on 16 vCPUs (AMD EPYC).", "r²SCAN+rVV10 single point with band energies (10 atoms, 300 k-points, bands at 93 k-points, spin-polarised): 28 s on 16 vCPUs (AMD EPYC).", "r²SCAN+rVV10 single point with density of states (10 atoms, 64 k-points, 512-point k-mesh for the density of states, spin-polarised): 18 s on 16 vCPUs (AMD EPYC).", "r²SCAN+rVV10+SOC single point with density of states (10 atoms, 64 k-points, 512-point k-mesh for the density of states): 47 s on 16 vCPUs (AMD EPYC).", "Together these used 60 vCPU-minutes."]}}